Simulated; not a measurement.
{"film": "amorphous In–Sn oxide (In:Sn = 5:1)", "defect": "a proton", "series": "Protons in whole cells of amorphous oxides, from film to film", "method": "Plane-wave PAW DFT in our DFT code, at the one k-point (¼, ¼, ¼) and at the film's own fixed lattice. r²SCAN found the structures, with the middle of a smooth cutoff at 330 eV in the searches and then at 540 eV. HSE06, DD-PBE0 and HISS are single points at those structures, at 510 eV. DD-PBE0 has 1/ε∞ = 0.242 of exact exchange, by the film's calculated ε∞, and HISS is a double range-separated hybrid. An even number of electrons was relaxed without spin, and then tested for a lower magnetic state in r²SCAN, but not in the hybrids. \"HSE06, relaxed\" has each structure converged again in HSE06. The search alone was at the k-point (½, ½, ½). A site is named by the metals about its O in the perfect film. The proton was relaxed from three starts on every O, and from more on the lower ones, with no anneal of the film. The hydride was relaxed in holes throughout the cell, and again about the lowest. A minimum or a hop wasn't kept if its atoms that move over 0.5 Å are 20 or more, and form a chain across the cell, and so join their own images. A glass can relax for good when it's disturbed. So at low or limiting minima the defect was undone and the film relaxed, and any gain of over 0.05 eV was added back there, and at each minimum that is nearer to that film than to the first. That test can miss a gain, so a low site may still owe some of its depth to one. It can also find a gain that a form hadn't taken, which puts that form too high. At −1, H was also searched throughout the cell as a hydroxyl beside two electrons that metals trap, mostly by drawing two metals together as the O between them made way, or by making room for a lone pair on any Sn, Sb or Ge. That search was at (¼, ¼, ¼), and passed over any form whose undoing left the glass itself lower. Each such form has its own correction for images. It had no hops, so how fast it arises is unknown. Hops between those minima were then tried in rounds, the likeliest to carry the flow first, by nudged elastic bands or from guessed saddles, and each saddle was converged and relaxed down both sides. It gets the lesser of their gains, and lies no lower than either. A converged elastic band also joins its own ends, at its top, and a low one that failed to was run longer, with twice the images. A band can step over a narrow saddle or a gain, or pass through a minimum or a hop that spans the cell, and so may join its ends too low. The search paired only minima whose O lie within 3.5 Å in the perfect film, and tried at most two hops between two O. But the film can shift two O together, so a last stage also allowed pairs whose O lie further apart, and any hop that was guessed to be low. It tried those that were likely to lower the way across, in up to six rounds. The long-range barrier is the top of the lowest way that was found from a site to its own periodic image, over the cell's lowest site, without the zero-point energy. The diffusivity D is that of one defect in equilibrium on the whole periodic network, as the mean of three axes. The search aims at the lowest way in any direction, so D is often that of one channel, which repeats from cell to cell. Rates are from harmonic transition-state theory with quantum modes and no thermal expansion, times Skodje and Truhlar's tunnelling factor for a parabolic barrier. A prefactor is one saddle's rate divided by exp(−barrier/kT), so it includes the zero-point energy, which the barrier leaves out. Every method's rate has r²SCAN's prefactor, in which any other mode within 15 cm⁻¹ of zero counts as 15. The modes are the whole cell's, at the search's settings. A site's share of the time includes its vibrations' free energy, and a rate from the lowest site counts only for that site's share. Only the sites and saddles that matter most were converged at 540 eV, and have their own hybrids and modes. The rest keep the search's energies, moved as those moved on average, though a hybrid can reorder them by a few tenths of an eV. A step's free energy is never taken as lower than that of either end. Where unconverged minima more than halved D in that way, the weightiest were converged too. A missed hop would make D too low, and a missed deeper site too high. A real film also has rarer and deeper sites than one cell, and other defects that trap, so fewer defects should move more slowly there. A formation energy has the Fermi level at the same method's conduction edge, with the atoms at rest, counts O from ½O₂ and H from ½H₂, and has Kumagai and Oba's correction for a charge's images, as the mean over the cell's converged structures at that charge. The level is the Fermi level at which the lowest forms that were found at the two charges tie, wherever they lie in the cell. It's counted from that edge, so one in the gap is negative. D at the edge is for the Fermi level at the conduction edge, if the proton freely becomes the cell's lowest hydride or, where that was searched, its lowest hydroxyl beside two trapped electrons, which are assumed not to move. It counts H's own three modes in each. A hydride can in fact hop, which may raise it by several decades where the (+1/−1) level is in the gap, while a lower form at −1 would lower it. A metal counts as bonded to O and to H within 2.65 and 2.45 Å for In and 2.6 and 2.35 Å for Sn. A bond to O is broken or made if it passes that by 0.15 Å on both sides.", "film's_making": "The film is modelled by 6 cubic and periodic cells of 155 atoms, with no surface and no hydrogen of their own. They're fully oxidised (In at +3, Sn at +4), so no cation dopes them, and they have no carriers. A learned potential cooled each from a melt, at 30 K/ps from 1,900 to 700 K, at no pressure. Its cations began mixed at random, and cells so small can't show whether they would separate. 3 more of this film's cells were dropped for beginning to crystallise. r²SCAN relaxed the cells to zero pressure, though a cube keeps a shear stress, mostly of 1 to 2 GPa, and aged them: it put a vacancy (neutral, and +2) or a proton at each O, or a hydride beside each metal atom, relaxed, undid that and relaxed again, and kept forms that were over 0.04 eV lower with no O–O or metal–metal bond. A wider search can still find lower ones. A sputtered or ALD film isn't made so, and its structure may differ.", "known_errors": "The following tests are of the same methods in amorphous In–Ga–Zn oxides, and not in this film. In six cells of different compositions, r²SCAN's search went on with more starts at every O and about 70% more hops, but within its limits on which minima it pairs. That moved the barrier by at most 0.04 eV (3%), and D at 300 °C by at most 0.4 of a decade. An anneal by a learned potential, of 32 ps at up to 900 K, then led to a deeper site in two, by 0.12 and 0.18 eV (9 and 15% of the barrier, and about a decade in D), or in all six, by up to 0.5, if changes that span the cell count. In 14 cells the lowest site and the two weightiest saddles were converged again in a cell eight times as large, in r²SCAN at the lower cutoff and with no new search. The heights of 27 saddles moved by 0.12 eV (root mean square; 9% of the mean barrier), and by up to 0.3, while 1 didn't converge. None of those cells was of lowered density. Some of a site's depth in a hybrid may be a gain of the film's that r²SCAN lacks. The remaining tests were of single hops in such films. At the full cutoff and with opposite finite differences, 12 hops' r²SCAN prefactors moved by 0.08 of a decade (root mean square; 20%), but the harmonic approximation itself wasn't tested. At the same structures, 31 r²SCAN barriers differed in VASP by 0.05 eV (root mean square; 6%). Against the RPA at the same structures, 36 barriers of defects with H were on average 12% lower in r²SCAN, and 7 to 8% in HSE06 and DD-PBE0, while HISS's scattered by 12%. For 24 of bare vacancies, the root mean square difference was 5% in HSE06 and DD-PBE0, 10% in r²SCAN and 14% in HISS.", "lab_check": "Nothing that this method gives for defects in this film has been checked against measurements. Against six measured amorphous oxides with Sn or Mg, HSE06's gaps were on average 31% too narrow, and HISS's and DD-PBE0's 12 and 15% off (root mean squares). What follows is of the same method in oxides of In, Ga and Zn alone. For H⁺ in crystalline In₂O₃, HSE06's diffusivity at 450 °C was 6 times the measured one, within our bar of 30 times, but its activation energy was 44% (0.21 eV) too high, which misses our bar of 25%. In amorphous InGaZnO₄, HSE06's diffusivity (a geometric mean of eight cells) was off from four measured ones by a factor of 12 (from the logarithms' root mean square), within the bar of 30, being about 12 times too low at 100 °C and 19 times too high at 400. Its activation energy was 54% (0.44 eV) over the slope through those four, which misses the bar of 25%, and the other methods' were 46 to 68% over. The search was widened after the first comparison, in which HSE06 had a factor of 14 and 61%. The four are from one study, by way of a later paper's figure, of films rich in H whose ratio we took to be 1:1:1, and don't lie on one line: deuterium's slope up to 200 °C is 0.89 eV, and H's from 300 °C is 1.29. In crystalline ZnO, where we set no bar as measured slopes disagree, HSE06's diffusivity at 300 °C was about 85 times two measured ones, which traps may lower. Models of films' anneals and transistors' drift that were built on like calculations have missed their tests against measurements.", "cell": {"name": "cell 4", "atoms": "In50 Sn10 O95", "side_Å": 12.67, "film's_density_g/cm³": 6.92, "defects_per_cm³": "5e+20"}, "search": "426 relaxations and 368 tried hops (8 of them in the last stage) gave 398 minima and 273 saddles that were kept. Of those, 2 sites and 17 tops were converged at 540 eV and kept, which in r²SCAN at 300 °C have 100% of the defect's time and 56% of the resistance. The main ones are given.", "lowest_sites": [{"site": "O 132 (In3)", "hydrogen": [{"nearest_O_Å": 1.028, "next_O_Å": 1.48, "between_those_O_Å": 2.5, "nearest_O's_metals": "In at 2.11 Å (5 O), In at 2.19 Å (6 O), In at 2.39 Å (6 O)", "Bader_charge_e": 0.64}], "film's_change": {"furthest_move": "O by 0.86 Å", "move_over_0.5_Å": "1 O", "bonds_broken": "1 In–O"}, "over_the_lowest_eV": {"r²SCAN": 0.0, "HSE06": 0.0, "DD-PBE0": 0.0, "HISS": 0.0, "HSE06, relaxed": 0.0}, "share_of_the_defect's_time_in_r²SCAN": {"100 °C": "67%", "400 °C": "46%"}}, {"site": "O 132 (In3)", "hydrogen": [{"nearest_O_Å": 1.033, "next_O_Å": 1.46, "between_those_O_Å": 2.49, "nearest_O's_metals": "In at 2.11 Å (5 O), In at 2.19 Å (6 O), In at 2.41 Å (6 O)", "Bader_charge_e": 0.64}], "film's_change": {"furthest_move": "O by 0.26 Å"}, "over_the_lowest_eV": {"r²SCAN": 0.07, "HSE06": 0.07, "DD-PBE0": 0.07, "HISS": 0.09, "HSE06, relaxed": 0.07}, "share_of_the_defect's_time_in_r²SCAN": {"100 °C": "33%", "400 °C": "54%"}}], "lowest_way_across_in_r²SCAN": {"steps": 31, "sites": "O 74 (In4), O 81 (In3), O 78 (In5), O 114 (In4), O 86 (In2Sn), O 82 (In3), O 107 (In3), O 79 (In2Sn), O 64 (In4), O 73 (In4), O 144 (In3Sn), O 132 (In3), O 74 (In4)"}, "limiting_steps": [{"step": "the proton turns on its O", "top": "a saddle", "sites": ["In4"], "H_moves_Å": 2.22, "film's_change": {"furthest_move": "O by 0.76 Å", "move_over_0.5_Å": "1 O", "bonds_broken": "1 In–O", "bonds_made": "2 In–O"}, "hydrogen": [{"nearest_O_Å": 0.966, "next_O_Å": 1.95, "between_those_O_Å": 2.9, "nearest_O's_metals": "In at 2.11 Å (6 O), In at 2.14 Å (6 O)", "Bader_charge_e": 0.55}], "atoms_within_3.5_Å_of_the_moving_H_xyz": "H 0.00 0.00 0.00; O 0.82 -0.26 -0.43; O -1.39 0.52 1.27; In -2.23 0.03 -0.78; In 0.45 1.70 1.57; O -1.40 -1.84 -0.66; In 0.67 -2.39 -0.26; In 1.93 1.14 -1.56; O 0.33 2.46 -1.18; O 1.72 0.21 2.29; In 0.29 -1.05 2.98; O 0.12 -2.69 1.75; O 2.35 2.28 0.49; O -2.34 2.07 -1.29", "imaginary_wavenumber_cm⁻¹": 66, "over_the_lowest_site_eV": {"r²SCAN": 1.46, "HSE06": 1.44, "DD-PBE0": 1.44, "HISS": 1.46}, "prefactor_from_r²SCAN's_lowest_site_THz": {"100 °C": 2.6, "200 °C": 3.5, "300 °C": 4.2, "400 °C": 4.9}, "share_of_the_network's_resistance_in_r²SCAN": {"100 °C": "38%", "400 °C": "12%"}, "notes": ["Here, a run in relaxed HSE06 failed."]}, {"step": "the proton turns on its O", "top": "a saddle", "sites": ["In2Sn"], "H_moves_Å": 2.83, "film's_change": {"furthest_move": "Sn by 1.87 Å", "move_over_0.5_Å": "1 Sn, 6 O and 2 In", "bonds_broken": "4 In–O and 1 Sn–O", "bonds_made": "4 In–O and 2 Sn–O"}, "hydrogen": [{"nearest_O_Å": 0.979, "next_O_Å": 1.98, "between_those_O_Å": 2.94, "nearest_O's_metals": "Sn at 2.07 Å (4 O), In at 2.32 Å (5 O), In at 2.52 Å (6 O)", "Bader_charge_e": 0.58}], "atoms_within_3.5_Å_of_the_moving_H_xyz": "H 0.00 0.00 0.00; O 0.38 0.84 0.33; O -0.40 -1.76 -0.80; Sn -0.90 1.59 1.77; O -2.20 0.22 1.28; In 0.80 -2.33 1.07; In 1.34 -1.11 -2.12; In -0.15 2.43 -1.27; O 0.66 -0.80 2.58; O -0.51 0.95 -2.59; O 2.39 -1.50 -0.13; In -2.36 -1.55 0.16; O 2.16 0.95 -1.62; In 2.89 0.57 0.38; O -1.11 3.06 0.50; O -1.27 -2.51 1.79", "imaginary_wavenumber_cm⁻¹": 66, "over_the_lowest_site_eV": {"r²SCAN": 1.43, "HSE06": 1.42, "DD-PBE0": 1.42, "HISS": 1.46, "HSE06, relaxed": 1.41}, "prefactor_from_r²SCAN's_lowest_site_THz": {"100 °C": 13.0, "200 °C": 16.0, "300 °C": 19.0, "400 °C": 22.0}, "share_of_the_network's_resistance_in_r²SCAN": {"100 °C": "11%", "400 °C": "12%"}}, {"step": "the proton turns on its O", "top": "a saddle", "sites": ["In4"], "H_moves_Å": 2.39, "film's_change": {"furthest_move": "O by 1.19 Å", "move_over_0.5_Å": "1 O", "bonds_made": "1 In–O"}, "hydrogen": [{"nearest_O_Å": 0.97, "next_O_Å": 2.25, "between_those_O_Å": 2.86, "nearest_O's_metals": "In at 2.06 Å (6 O), In at 2.11 Å (6 O)", "Bader_charge_e": 0.58}], "atoms_within_3.5_Å_of_the_moving_H_xyz": "H 0.00 0.00 0.00; O -0.25 -0.94 -0.03; O 0.95 0.86 1.85; In 1.19 -1.57 1.30; In -1.40 -0.76 -1.79; O 0.19 0.38 -2.48; O -2.00 1.45 -0.83; O 2.77 -0.57 0.36; O -2.15 -0.37 2.16; In 2.66 1.64 0.63; In -0.90 1.33 2.90; O -3.05 -1.27 -0.46; In -1.14 3.20 -0.04; In -3.27 0.62 0.69", "imaginary_wavenumber_cm⁻¹": 127, "over_the_lowest_site_eV": {"r²SCAN": 1.5, "HSE06": 1.49, "DD-PBE0": 1.49, "HISS": 1.5, "HSE06, relaxed": 1.48}, "prefactor_from_r²SCAN's_lowest_site_THz": {"100 °C": 5.1, "200 °C": 6.7, "300 °C": 8.1, "400 °C": 9.4}, "share_of_the_network's_resistance_in_r²SCAN": {"100 °C": "7%", "400 °C": "6%"}}, {"step": "the proton moves to another O", "top": "a saddle", "sites": ["In3", "In4"], "H_moves_Å": 2.31, "film's_change": {"furthest_move": "O by 0.81 Å", "move_over_0.5_Å": "2 O", "bonds_broken": "3 In–O", "bonds_made": "2 In–O"}, "hydrogen": [{"nearest_O_Å": 1.182, "next_O_Å": 1.23, "between_those_O_Å": 2.4, "nearest_O's_metals": "In at 2.06 Å (5 O), In at 2.16 Å (6 O), In at 2.63 Å (6 O)", "Bader_charge_e": 0.61}], "atoms_within_3.5_Å_of_the_moving_H_xyz": "H 0.00 0.00 0.00; O -0.95 -0.71 -0.04; O 1.05 0.60 0.25; In 1.45 -1.49 0.70; In -2.01 1.05 0.01; O -1.17 1.48 1.98; In 0.90 2.23 1.81; In 2.25 1.83 -1.01; O -0.57 -1.18 -2.79; O 0.51 -1.68 2.54; O 2.42 -1.45 -1.31; In -2.63 -1.98 0.38; O 0.74 3.22 -0.43; O -0.57 1.78 -2.93", "imaginary_wavenumber_cm⁻¹": 741, "over_the_lowest_site_eV": {"r²SCAN": 1.49, "HSE06": 1.47, "DD-PBE0": 1.48, "HISS": 1.49, "HSE06, relaxed": 1.47}, "prefactor_from_r²SCAN's_lowest_site_THz": {"100 °C": 270.0, "200 °C": 140.0, "300 °C": 91.0, "400 °C": 70.0}, "share_of_the_network's_resistance_in_r²SCAN": {"100 °C": "3%", "400 °C": "5%"}, "sets_the_barrier_in": ["r²SCAN"]}, {"step": "the proton moves to another O", "top": "a saddle", "sites": ["In3", "In3Sn"], "H_moves_Å": 2.36, "film's_change": {"furthest_move": "O by 0.36 Å"}, "hydrogen": [{"nearest_O_Å": 1.215, "next_O_Å": 1.22, "between_those_O_Å": 2.41, "nearest_O's_metals": "In at 2.14 Å (5 O), In at 2.20 Å (6 O), In at 2.32 Å (6 O)", "Bader_charge_e": 0.61}], "atoms_within_3.5_Å_of_the_moving_H_xyz": "H 0.00 0.00 0.00; O 0.02 1.19 -0.23; O -0.36 -1.10 0.37; In -2.04 0.54 0.14; In 2.29 1.15 0.24; O 2.38 -1.01 -0.16; In 0.26 -0.78 2.55; In 0.77 -2.49 -1.03; O 1.58 0.83 2.20; O -1.64 0.30 2.39; O -0.86 -1.84 -2.47; O -2.65 0.58 -1.89; In -0.34 3.30 -0.25; Sn -2.04 -2.54 0.95; O -3.13 -1.32 -0.24; O 0.42 1.39 -3.11", "imaginary_wavenumber_cm⁻¹": 977, "over_the_lowest_site_eV": {"r²SCAN": 1.46, "HSE06": 1.55, "DD-PBE0": 1.55, "HISS": 1.66, "HSE06, relaxed": 1.55}, "prefactor_from_r²SCAN's_lowest_site_THz": {"100 °C": 1800.0, "200 °C": 790.0, "300 °C": 480.0, "400 °C": 350.0}, "share_of_the_network's_resistance_in_r²SCAN": {"100 °C": "0%", "400 °C": "1%"}, "sets_the_barrier_in": ["HISS"]}, {"step": "the proton moves to another O", "top": "a saddle", "sites": ["In2Sn", "In3"], "H_moves_Å": 1.2, "film's_change": {"furthest_move": "In by 0.60 Å", "move_over_0.5_Å": "1 In", "bonds_made": "2 In–O"}, "hydrogen": [{"nearest_O_Å": 1.133, "next_O_Å": 1.32, "between_those_O_Å": 2.43, "nearest_O's_metals": "In at 2.04 Å (4 O), In at 2.10 Å (5 O)", "Bader_charge_e": 0.62}], "atoms_within_3.5_Å_of_the_moving_H_xyz": "H 0.00 0.00 0.00; O -0.48 0.32 -0.97; O 0.76 -0.10 1.07; In 0.00 2.24 -0.48; O -0.30 -2.39 -0.07; In 1.57 -1.51 -1.31; O 2.33 0.63 -0.90; Sn -0.14 0.84 2.57; O -1.92 -0.06 2.15; O -0.56 2.48 1.47; In -2.13 -1.81 0.98; In -2.38 0.09 -1.83; In 0.93 -2.47 1.84; In 3.02 0.18 1.11; O 2.65 -1.94 0.66", "imaginary_wavenumber_cm⁻¹": 515, "over_the_lowest_site_eV": {"r²SCAN": 1.42, "HSE06": 1.52, "DD-PBE0": 1.52, "HISS": 1.69, "HSE06, relaxed": 1.51}, "prefactor_from_r²SCAN's_lowest_site_THz": {"100 °C": 1100.0, "200 °C": 610.0, "300 °C": 430.0, "400 °C": 340.0}, "share_of_the_network's_resistance_in_r²SCAN": {"100 °C": "0%", "400 °C": "0%"}, "sets_the_barrier_in": ["HSE06", "DD-PBE0", "HSE06, relaxed"]}], "long-range_barrier_eV": {"r²SCAN": 1.49, "HSE06": 1.52, "DD-PBE0": 1.52, "HISS": 1.67, "HSE06, relaxed": 1.51}, "its_range_across_methods": {"eV": 0.17, "percent_of_their_mean": 11}, "that_barrier_plus_the_lowest_site's_formation_energy_eV": {"r²SCAN": -0.48, "HSE06": -0.37, "DD-PBE0": -0.1, "HISS": 0.1, "HSE06, relaxed": -0.32}, "level_(+1/−1)_between_the_lowest_forms,_with_H⁻_alone_at_−1,_from_the_conduction_edge_eV": {"r²SCAN": 1.4, "HSE06": 1.34, "DD-PBE0": 1.06, "HISS": 0.99, "HSE06, relaxed": 1.28}, "that_level_with_the_lower_of_H⁻_and_a_hydroxyl_beside_two_trapped_electrons_eV": {"r²SCAN": 0.98, "HSE06": 0.9, "DD-PBE0": 0.63, "HISS": 0.53, "HSE06, relaxed": 0.84}, "methods_agree_on_that_one's_sign": true, "note_on_it": "In r²SCAN it rests on a shallow trap, whose electrons the band may take in a larger cell.", "diffusivity": {"100 °C": {"log10_of_D_in_cm²/s": {"r²SCAN": -21.2, "HSE06": -21.0, "DD-PBE0": -21.0, "HISS": -21.6, "HSE06, relaxed": -20.9}, "range_in_decades": 0.7, "log10_of_D_at_the_edge": "the same", "proton's_over_deuteron's_in_r²SCAN": 1.0}, "200 °C": {"log10_of_D_in_cm²/s": {"r²SCAN": -17.0, "HSE06": -16.8, "DD-PBE0": -16.9, "HISS": -17.3, "HSE06, relaxed": -16.8}, "range_in_decades": 0.5, "log10_of_D_at_the_edge": "the same", "proton's_over_deuteron's_in_r²SCAN": 1.1}, "300 °C": {"log10_of_D_in_cm²/s": {"r²SCAN": -14.3, "HSE06": -14.1, "DD-PBE0": -14.2, "HISS": -14.5, "HSE06, relaxed": -14.1}, "range_in_decades": 0.4, "log10_of_D_at_the_edge": "the same", "proton's_over_deuteron's_in_r²SCAN": 1.1}, "400 °C": {"log10_of_D_in_cm²/s": {"r²SCAN": -12.4, "HSE06": -12.3, "DD-PBE0": -12.3, "HISS": -12.5, "HSE06, relaxed": -12.2}, "range_in_decades": 0.3, "log10_of_D_at_the_edge": "the same", "proton's_over_deuteron's_in_r²SCAN": 1.1}}, "Arrhenius_fit_of_D": {"activation_energy_eV": {"r²SCAN": 1.47, "HSE06": 1.45, "DD-PBE0": 1.45, "HISS": 1.51, "HSE06, relaxed": 1.44}, "log10_of_D0_in_cm²/s": {"r²SCAN": -1.4, "HSE06": -1.4, "DD-PBE0": -1.4, "HISS": -1.2, "HSE06, relaxed": -1.4}}, "notes": ["The defect was undone at 53 minima of charge +1, and the film gained under 0.05 eV at each.", "At 1 of these sites and saddles the modes failed, or didn't suit a minimum or a saddle, so the others' stand in.", "At 1 of the converged sites and tops the run in relaxed HSE06 failed or moved away, so the HSE06 single point stands in, plus the others' mean change on relaxing."], "run_times": ["rough r²SCAN relaxations of a search, in our DFT code, 59 runs (155 atoms): 37 to 271 s each on 4 vCPUs (AMD EPYC, AMD EPYC 9755, Intel Xeon).", "rough r²SCAN searches for saddles, from guesses or nudged elastic bands, with their descents, in our DFT code, 368 runs (156 atoms): 70 to 4,990 s each on 4 vCPUs (AMD EPYC, AMD EPYC 9755, Intel Xeon).", "rough r²SCAN nudged elastic bands with twice the images, and their saddles and descents, in our DFT code, 4 runs (156 atoms): 447 to 2,504 s each on 8 vCPUs (AMD EPYC, Intel Xeon).", "r²SCAN relaxation and single point, in our DFT code, 2 runs (156 atoms): 210 to 257 s each on 8 vCPUs (AMD EPYC 9755).", "single points in HSE06, DD-PBE0, HISS, with the search for lower states, in our DFT code, 19 runs (156 atoms): 36 to 62 s each on one H100.", "HSE06 relaxation and single point, in our DFT code, 2 runs (156 atoms): 25 to 29 s each on one H100.", "the whole cell's rough r²SCAN force constants, by finite differences, in our DFT code, 19 runs (156 atoms): 109 to 164 s each on one H100.", "r²SCAN saddle search and single point, in our DFT code, 17 runs (156 atoms): 185 to 1,038 s each on 8 vCPUs (AMD EPYC, AMD EPYC 9755, Intel Xeon).", "HSE06 saddle search and single point, in our DFT code, 16 runs (156 atoms): 27 to 68 s each on one H100.", "the molecule H₂ in each method, in our DFT code (2 atoms): 97 s on 8 vCPUs (AMD EPYC)."]}